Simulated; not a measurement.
{"formula": "Mn3O4", "space_group": "I4_1/amd", "property": "how the gap and the moments change with volume and pressure", "method": {"name": "a calculation under pressure, starting from the crystal as relaxed in r²SCAN", "program": "our DFT code", "run_in": "r²SCAN", "as_run": ["Our DFT code calculated the response to pressure, in r²SCAN."], "in_general": "The crystal is held at 2% less and more volume, or 1% if its gap is narrow, with its shape and atoms relaxed, in the ground state's own method and magnetic order. The gap is that method's own, and not a hybrid's. No slope counts where the two sides differ widely, as when another band edge or spin state takes over. Our DFT code or VASP gives each cell's forces, stress, moments and levels. Our DFT code relaxes the atoms, and our own scripts do so for VASP, whose stress they correct for its cutoff. They also choose the cells and take differences."}, "structure": {"origin_choice": 2, "cell": {"a": 5.745, "c": 9.432}, "sites": [["Mn", "4a", 0, 0.75, 0.125], ["Mn", "8d", 0, 0, 0.5], ["O", "16h", 0, 0.0269, 0.2569]], "relaxed_in": "r²SCAN", "starting_structure": "a measured one from the Crystallography Open Database"}, "values": {"gap's_slope_with_the_logarithm_of_the_volume_in_eV": 2.96, "gap's_slope_with_pressure_in_meV_per_GPa": -21.1, "least_direct_gap's_slope_with_the_logarithm_of_the_volume_in_eV": 2.85, "growth_of_the_moments_for_1%_more_volume_in_%": 0.2, "bulk_modulus_under_hydrostatic_pressure_in_GPa": 140}, "notes_on_the_results": {"notes": ["Our DFT code calculated the response to pressure, in r²SCAN.", "Under pressure: with 2% less and more volume (steps of 0.02 in ln V), and the shape and atoms relaxed, in the same magnetic order, the pressure changes by +2.96 and −2.64 GPa, which is a bulk modulus of 140 GPa. Each 1% of volume changes a by 0.22% and c by 0.56%.", "The r²SCAN gap changes by −60 meV when squeezed and by +59 meV when stretched, so dE/d ln V is 2.96 eV and dE/dP is −21.1 meV per GPa.", "The least direct gap changes by −57 meV when squeezed and by +56 meV when stretched, so its dE/d ln V is 2.85 eV and its dE/dP is −20.3 meV per GPa.", "The integral of the spin density's size, which is 1.79 μB per atom, changes by −0.42% when squeezed and by +0.40% when stretched, so d ln m/d ln V is 0.20."]}, "run_times": {"this_calculation": ["Our DFT code, r²SCAN relaxation in a fixed cell, 8 runs (14 atoms, 245 k-points, spin-polarised): from 74 s (2 steps) to 5.9 min (5 steps) on 16 vCPUs (Intel Xeon), summing to 22 min.", "Our DFT code, r²SCAN single point with band energies, 3 runs (14 atoms, 245 k-points, bands at 79 k-points, spin-polarised): 37 s to 1.7 min each on 16 vCPUs (Intel Xeon), summing to 3.2 min.", "Together these used 6.8 vCPU-hours."]}}